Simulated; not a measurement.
{"formula": "La6SbP2Te3", "space_group": "C2/m", "property": "orbital make-up of the electronic states", "method": {"name": "r²SCAN+rVV10, with Löwdin's projections of the states", "program": "our DFT code", "known_error": "In our tests on 61 crystals, our DFT code and VASP agreed within 0.05 eV on a centre and 1 point on a share nine times in ten, but another choice of orbitals often changes a share by 10 to 60% of itself, and typically moves a centre by 0.1 eV, or by 0.3 for an early metal's d and 0.7 for a metal's p."}, "notes": ["Our DFT code projects the states on free atoms' orbitals, made orthogonal by Löwdin's method, and our own script averages over energy, so counts and shares are approximate.", "A shell's centre is the mean energy of the middle 80% of its filled states, over all its element's atoms, and its marks are the means around their 10% and 90% points. Its count includes its share of the bonds, so a formally empty shell has one too.", "Energies are from the Fermi level, and states are counted down to −12 eV, or −17 for La 5d, Sb 5s, Sb 5p, P 3p, Te 5s and Te 5p. A shell may have gaps between its marks, so its centre is a mean and needn't be a level. Weight in a distant band can pull a mark far out, and the centre too.", "Densities of states are of both spins, and are converged to about 5%, except beside narrow peaks and in dips. Those at the Fermi level are averaged over about 0.1 eV, so beside a steep edge they take in its tail.", "The rest of the states lies in shells that aren't named, such as most elements' outer s, or in no orbital, as between the atoms. Most metals' empty p shells aren't projected on, so their neighbours' counts and shares take in part of that weight.", "The d shell of La is wide enough to take in part of the neighbours' states, so its weight in the filled states and at the Fermi level can be too high.", "The f shell of La is empty in the free atom, so its count is mixed in from other states, and its weight in the filled states and at the Fermi level depends much on the projection.", "These states are calculated without spin–orbit coupling, which would split Sb 5p and Te 5p."], "structure": {"cell": {"a": 19.641, "b": 4.435, "c": 9.053, "beta": 104.54}, "sites": [["La", "4i", 0.1684, 0, 0.1115], ["La", "4i", 0.1749, 0, 0.566], ["La", "4i", 0.488, 0, 0.7468], ["Sb", "2a", 0, 0, 0], ["P", "4i", 0.3313, 0, 0.6641], ["Te", "2c", 0, 0, 0.5], ["Te", "4i", 0.3374, 0, 0.1667]], "relaxed_in": "r²SCAN+rVV10", "starting_structure": "a calculated one from the Alexandria database"}, "values": {"filled_shells": {"La 5d": {"electrons_per_atom": 2.1, "centre_eV": null, "lower_mark_eV": null, "upper_mark_eV": -0.3}, "La 4f": {"electrons_per_atom": 0.2, "centre_eV": -2.21, "lower_mark_eV": -5.0, "upper_mark_eV": -0.2}, "Sb 5s": {"electrons_per_atom": 1.4, "centre_eV": -9.18, "lower_mark_eV": -9.3, "upper_mark_eV": -8.9}, "Sb 5p": {"electrons_per_atom": 3.7, "centre_eV": -2.29, "lower_mark_eV": -3.4, "upper_mark_eV": -1.8}, "P 3p": {"electrons_per_atom": 3.8, "centre_eV": -2.64, "lower_mark_eV": -3.5, "upper_mark_eV": -2.2}, "Te 5s": {"electrons_per_atom": 1.6, "centre_eV": -11.82, "lower_mark_eV": -12.0, "upper_mark_eV": -11.6}, "Te 5p": {"electrons_per_atom": 4.4, "centre_eV": -3.54, "lower_mark_eV": -4.4, "upper_mark_eV": -2.4}}, "states_at_the_fermi_level_per_eV_per_atom": 0.39, "mean_states_per_eV_per_atom_in_ranges_from_the_fermi_level": {"−1.5 to 0 eV": 0.17, "−0.3 to 0 eV": 0.43, "0 to 0.3 eV": 0.34, "0 to 1.5 eV": 0.83}, "shares_at_the_fermi_level_percent": {"La 5d": 78, "La 4f": 10, "Te 5p": 4, "Sb 5p": 2, "P 3p": 2, "the rest": 4}, "states_at_the_fermi_level_per_eV_per_atom_of_its_element": {"La 5d": 0.6, "La 4f": 0.081, "Sb 5s": 0.002, "Sb 5p": 0.083, "P 3p": 0.041, "Te 5s": 0.002, "Te 5p": 0.063}}, "ground_state": {"method": "r²SCAN+rVV10", "program": "our DFT code", "energy_above_hull_meV_per_atom": 13, "magnetic_order": "none"}, "repeats": [{"of": "the analysis of the shells", "report": ["Where the record gives no value, any figure that this repeat has for it isn't a value either.", "Our own script projected VASP's r²SCAN+rVV10 states of our DFT code's structure on free atoms' orbitals, made orthogonal by Löwdin's method, so counts and shares are approximate.", "Filled states per atom, of the shells that this analysis covers, with their centre, and in brackets their mean energies around the 10% and the 90% mark: La 5d, 2.1 electrons at −2.90 eV (−8.07 to −0.35); La 4f, 0.2 electrons at −2.23 eV (−5.12 to −0.23); Sb 5s, 1.4 electrons at −9.19 eV (−9.27 to −8.85); Sb 5p, 3.6 electrons at −2.29 eV (−3.45 to −1.79); P 3p, 3.8 electrons at −2.64 eV (−3.48 to −2.24); Te 5s, 1.6 electrons at −11.81 eV (−12.01 to −11.57); Te 5p, 4.4 electrons at −3.54 eV (−4.37 to −2.40).", "Energies are from the Fermi level, and states are counted down to −12 eV, or −17 for La 5d, Sb 5s, Sb 5p, P 3p, Te 5s and Te 5p. A shell may have gaps between its marks, and a little weight in a distant band can pull either one far out. The d shell of La is wide enough to take in part of its neighbours' states, so its count can be too high. The f shell of La is empty in the free atom, so what is counted in it is mixed in from other states, and depends much on the projection."]}, {"of": "the analysis of the Fermi level", "report": ["Where the record gives no value, any figure that this repeat has for it isn't a value either.", "Our own script projected VASP's r²SCAN+rVV10 states of our DFT code's structure on free atoms' orbitals, made orthogonal by Löwdin's method, so counts and shares are approximate.", "States at the Fermi level, per eV and per atom of each element: La 5d 0.539, La 4f 0.078, Sb 5s 0.002, Sb 5p 0.077, P 3p 0.038, Te 5s 0.001 and Te 5p 0.058. So the states there are 77% La 5d, 11% La 4f, 2% Sb 5p, 2% P 3p, 4% Te 5p and 4% in other orbitals. The d shell of La is wide enough to take in part of its neighbours' states, so its share can be too high. The f shell of La is empty in the free atom, so its share depends much on the projection.", "All the states, of both spins, per eV and atom: 0.351 at the Fermi level. Below it they average 0.426 over 0.3 eV and 0.170 over 1.5 eV, and above it 0.336 and 0.813.", "Within 1.5 eV of the Fermi level, and averaged over about 0.1 eV, that density is highest (2.36) at the upper end of that range. Unaveraged, it is under 0.002, as in a gap or a very light band, from about −1.30 to −1.10 eV."]}], "notes_on_the_results": {"notes": ["Part of La 5d lies far down, among the s bands, which pull its lower mark down to −8.0 eV, and can pull its centre too, which comes out at −2.89 eV, so neither is given as a value.", "Within 1.5 eV of the Fermi level the density of states, per eV and atom and averaged over about 0.1 eV, is highest (2.41) at the upper end of that range. Unaveraged, it is under 0.002, as in a gap or a very light band, from about −1.31 to −1.11 eV."]}, "run_times": {"this_property": ["Our DFT code, r²SCAN+rVV10 single point with density of states (12 atoms, 256 k-points, 1,800-point k-mesh for the density of states): 1.9 min on 16 vCPUs (AMD EPYC)."]}}